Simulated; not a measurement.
{"defect": "O in place of N", "place": "1.1 Å inside the electrode from interface 1", "stack": "orthorhombic Hf₀.₅Zr₀.₅O₂ between TiN(111) electrodes with 5.6 more O per nm²", "series": ["The electrode's outermost N site at interface 1, in a stack of orthorhombic Hf₀.₅Zr₀.₅O₂ between TiN(111) electrodes with 5.6 more O per nm², by what takes it", "O in place of N, in a stack of orthorhombic Hf₀.₅Zr₀.₅O₂ between TiN(111) electrodes with 5.6 more O per nm², by its depth"], "model": "The clean cell has 374 atoms and an area of 160 Å², with sides of 15.2 and 10.5 Å. It repeats the electrode and the oxide with no vacuum, so it's a shorted capacitor with two interfaces, whose outer planes of metal are 18.1 Å apart. The electrode is 7 atomic planes of rock-salt TiN(111), ending in Ti. It's strained by +1.6% and +1.3% in the plane, to fit the oxide, which has r²SCAN's lattice. The oxide has 9 O atoms beyond its formula for each interface. Its interior is polarised across the layers, from interface 2 towards interface 1, and its planes of Hf and Zr alternate. From interface 1 to 2, its planes of 12 cations have 20, 24, 25, 24, 24, 24 and 21 O atoms before, between and after them. The oxide's first layer at interface 1 is polarised the other way, which makes a head-to-head wall about 5 Å in, with an extra O atom. The learned potential PET-MAD annealed its faces from 2200 K, with springs that kept the electrode whole and the layers from mixing. r²SCAN took the lowest of 3 such stacks, tried 14 local disturbances on it (none of the last round lowered it by over 0.06 eV), and relaxed its atoms and period. It is one model, and a real interface has many structures. The Zr atoms at the head-to-head wall can trap electrons, which then count in the charge state of a defect beside them.", "method": "Plane-wave PAW DFT, with waves that fade out about a cutoff of 510 eV and end at 561, a shifted 2×2×1 k-mesh and 0.2 eV of Gaussian smearing, extrapolated to none. The meta-GGA r²SCAN relaxed all the atoms. The screened hybrid HSE06, the meta-GGA LAK and the GGA PBEsol are single points on its structures. Each functional's last run had a search for lower electronic states, and a free spin unless a note says otherwise. A hybrid gives the oxide the widest gap of these, and is the least suited to the metal. The learned potential PET-MAD relaxed 11 starts at this site. r²SCAN relaxed 1 of the resulting forms. Before r²SCAN's lowest form was chosen, another learned potential relaxed 64 distortions of the best so far, which gave no new form to try. The lattice is the clean stack's. Every formation energy includes r²SCAN's step to a 4×4×1 mesh, which is +0.01 eV. The oxide's band edges are its bulk's in the same functional, lined up by the potential at its inner atoms. The cell is neutral, so any charge on the defect comes from the electrodes, whose Fermi level sets it. Every value is for this cell's 6.3 × 10¹³ defects per cm², with no correction to a lone defect. Inside the oxide that density favours smaller charges, lowers a positive defect's levels and raises a negative one's. No value has vibrations or temperature.", "known_errors": "Against 10 measured barriers for electrons, in stacks with stoichiometric interfaces, HSE06 was 1.34 eV off on average (42% of their size), mostly too low. That failed our check, as it did no better between like cases than predicting no change. Against 8 measured barriers for electrons, in stacks with oxidised interfaces, HSE06 was 0.80 eV off on average (25% of their size), mostly too low. That failed our check, as it did no better between like cases than predicting no change. A defect's shift of the barrier had the measured sign in 9 of 9 cases in HSE06, as a median over sites, though 7 of those medians were under 0.1 eV. No formation energy or size of a shift was checked. Where this model's barriers differ from a real gate's, a defect inside the oxide can take another charge there, and its energy differs by about its charge times that. In r²SCAN, doubling the cell's area (at one k-point) lowered the formation energies of charged defects inside the oxide by 0.07 to 0.21 eV in HfO₂ (four cases, averaging 3.5% of their mean size) and by 0.4 to 0.5 eV in SiO₂ (three, 23%). It moved two in amorphous Al₂O₃ by −0.1 and +0.7 eV, the second of which had rebuilt the small cell's glass, and two at an interface by up to 0.06 eV. A harder search, from other random starts, agreed within 0.02 eV in 22 of 23 sampled cases, and lowered one O vacancy in a glass by 1.4 eV (23%). Both used only PET-MAD. Further starts from another learned potential lowered 5 of 50 cases by over 0.1 eV, by a median of 0.4 eV (19%) and up to 4.8, and the method says whether this case had those. No search annealed, so a lower form can still be missed, above all in a glass.", "notes": ["In LAK, r²SCAN and PBEsol the oxide's inner atoms hold a little charge at the Fermi level, in the tails of the electrode's states or in states of their own.", "The clean oxide has filled states of its own in its gap, 1.1 eV under the Fermi level in r²SCAN.", "With a free spin HSE06 makes a false magnet of this electrode (0.19 μB on its average atom), so its values here have no spin."], "conventions": "A formation energy exchanges atoms with O₂ molecules and N₂ molecules. Edges and peaks count from the Fermi level, and the near atoms' places from the defect, with z rising through the oxide from interface 1 to 2. The barrier runs from the Fermi level to the oxide's conduction edge. The bands' shift fades towards a far electrode because the two are shorted. The barrier's shift follows that of the bands back to the nearer interface, and a positive one raises the electrode's effective work function.", "the_site_in_the_clean_stack_in_r²SCAN": [{"atom": "N102", "bonds_angstrom": ["Ti 2.05", "Ti 2.06", "Ti 2.07", "Ti 2.10", "Ti 2.11", "Ti 2.12"], "bader_charge": -1.89}], "formation_energy_eV": {"HSE06": -1.19, "LAK": -1.29, "r²SCAN": -1.26, "PBEsol": -1.18}, "electron_barrier_of_the_clean_interface_eV": {"HSE06": 0.32, "LAK": 0.12, "r²SCAN": 0.15, "PBEsol": 0.09}, "shift_of_that_barrier_eV": {"HSE06": -0.01, "LAK": 0.0, "r²SCAN": 0.0, "PBEsol": 0.0}, "agreement_of_the_functionals": {"formation_energy": "the same sign in all, with a spread of 0.11 eV, or 9% of its mean size", "shift_of_the_barrier": "within 0.02 eV of zero in all, with a spread of 0.01 eV"}, "relaxed_structure": {"r²SCAN": {"bonds_angstrom": {"O375": {"Ti123": 2.12, "Ti122": 2.12, "Ti127": 2.13, "Ti85": 2.21, "Ti84": 2.24, "Ti81": 2.25}}, "largest_move_of_a_host_atom_angstrom": {"within 5 Å": 0.1, "beyond": 0.03}, "near_atoms_angstrom": {"O375": [0.0, 0.0, 0.0], "Ti123": [-1.58, 0.92, 1.07], "Ti122": [0.04, -1.83, 1.06], "Ti127": [1.57, 0.96, 1.07], "Ti85": [-0.01, 1.82, -1.26], "Ti84": [1.59, -0.96, -1.25], "Ti81": [-1.59, -0.95, -1.27], "O361": [1.5, -0.82, 2.26], "O145": [-0.03, 1.77, 2.33], "N67": [1.52, 0.84, -2.43], "N63": [-1.5, 0.85, -2.46], "N106": [3.02, -0.07, -0.01], "N62": [-0.01, -1.77, -2.46], "N118": [-3.03, -0.03, -0.05], "N103": [-1.5, 2.63, -0.05], "N107": [1.51, 2.63, -0.09], "N101": [-1.51, -2.64, -0.05]}}}, "electrons": {"HSE06": {"oxide_edges_nearest_the_defect_in_the_clean_stack_eV": {"valence": -5.24, "conduction": 0.32}, "bader_charges": {"O375": -1.5, "Ti123": 1.76, "Ti122": 1.73, "Ti127": 1.77, "Ti85": 1.86, "Ti84": 1.87, "Ti81": 1.85}, "their_changes_from_the_clean_stack": {"Ti123": -0.04, "Ti122": -0.04, "Ti127": -0.03, "Ti85": 0.01, "Ti84": 0.01, "Ti81": 0.0}, "shift_of_the_oxide's_bands_eV_by_distance_from_that_interface": {"4 Å": 0.0, "6 Å": -0.01, "9 Å": 0.0, "12 Å": 0.0, "14 Å": -0.01}}, "LAK": {"oxide_edges_nearest_the_defect_in_the_clean_stack_eV": {"valence": -4.46, "conduction": 0.12}, "bader_charges": {"O375": -1.49, "Ti123": 1.78, "Ti122": 1.75, "Ti127": 1.79, "Ti85": 1.87, "Ti84": 1.88, "Ti81": 1.86}, "their_changes_from_the_clean_stack": {"Ti123": -0.04, "Ti122": -0.04, "Ti127": -0.04, "Ti85": 0.0, "Ti84": 0.0, "Ti81": 0.0}, "spin_on_the_near_atoms_muB": 0.0, "shift_of_the_oxide's_bands_eV_by_distance_from_that_interface": {"4 Å": 0.0, "6 Å": 0.0, "9 Å": 0.0, "12 Å": 0.0, "14 Å": 0.0}}, "r²SCAN": {"oxide_edges_nearest_the_defect_in_the_clean_stack_eV": {"valence": -4.3, "conduction": 0.15}, "bader_charges": {"O375": -1.47, "Ti123": 1.73, "Ti122": 1.71, "Ti127": 1.74, "Ti85": 1.81, "Ti84": 1.82, "Ti81": 1.8}, "their_changes_from_the_clean_stack": {"Ti123": -0.03, "Ti122": -0.03, "Ti127": -0.03, "Ti85": 0.0, "Ti84": 0.01, "Ti81": 0.0}, "spin_on_the_near_atoms_muB": 0.0, "shift_of_the_oxide's_bands_eV_by_distance_from_that_interface": {"4 Å": 0.0, "6 Å": 0.0, "9 Å": 0.0, "12 Å": 0.0, "14 Å": 0.0}}, "PBEsol": {"oxide_edges_nearest_the_defect_in_the_clean_stack_eV": {"valence": -3.78, "conduction": 0.09}, "bader_charges": {"O375": -1.41, "Ti123": 1.65, "Ti122": 1.63, "Ti127": 1.66, "Ti85": 1.71, "Ti84": 1.72, "Ti81": 1.71}, "their_changes_from_the_clean_stack": {"Ti123": -0.03, "Ti122": -0.02, "Ti127": -0.02, "Ti85": 0.01, "Ti84": 0.01, "Ti81": 0.0}, "spin_on_the_near_atoms_muB": 0.0, "shift_of_the_oxide's_bands_eV_by_distance_from_that_interface": {"4 Å": 0.0, "6 Å": 0.0, "9 Å": 0.0, "12 Å": 0.0, "14 Å": 0.0}}}, "run_times": ["search of the defect's forms with the learned potential PET-MAD (374 atoms): 244 s on 16 vCPUs (AMD EPYC).", "relaxation with r²SCAN, 2 runs (374 atoms): 123 to 639 s each on 32 vCPUs (AMD EPYC).", "single point with r²SCAN, 4 runs (374 atoms): 703 to 2,033 s each on 32 vCPUs (AMD EPYC).", "relaxations with a learned potential, and not DFT (374 atoms): 12 s on one shared H100.", "single point with HSE06, 3 runs (374 atoms): 138 to 2,319 s each on one H200.", "single point with LAK, 2 runs (374 atoms): 1,137 to 2,189 s each on 32 vCPUs (AMD EPYC).", "single point with PBEsol, 2 runs (374 atoms): 508 to 1,089 s each on 32 vCPUs (AMD EPYC)."]}